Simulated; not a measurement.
{"formula": "TlAlF4", "space_group": "C2/c", "property": "phonon spectrum", "method": {"name": "harmonic phonons by finite displacements in r²SCAN", "program": "The DFT code for the forces and phonopy 4.13 for the interpolation, with our own scripts for the force constants and sums", "known_error": "In our tests of r²SCAN on insulators without moments, the highest optical frequency at Γ, without any longitudinal shift, was typically 1.3% from the measured one (91 crystals) and the entropy at 298 K 1.2% (62), with nine in ten within about 6 and 4%, but one soft polar mode was 30% too low."}, "notes": ["The force constants are from frozen waves at 6 distinct wavevectors, on a superlattice that is at least 10 Å across.", "The LO–TO splitting is from Born charges and ε∞ found by perturbation theory with r²SCAN.", "The optical frequencies at Γ are without the shift of the longitudinal modes.", "The sums over the modes are given whether or not the crystal survives to each temperature, and leave out anharmonicity and thermal expansion.", "An instability between the calculated wavevectors could be missed, as could a weak one to a uniform strain.", "The Debye temperature is that of a Debye spectrum with the same mean frequency, and can lie far from the usual one, which rests on the sound waves.", "The dispersion's lines are in the reciprocal axes of the conventional cell, and run from Γ up to the wave that doubles the primitive cell. A point with * is interpolated, which is least sure for the lowest branches, and can make a real mode imaginary. At ζ = 0 the longitudinal modes have their shift for that direction.", "Wavevectors q are in the reciprocal axes of the conventional cell.", "The vibrations are calculated without spin–orbit coupling, which can shift them with such heavy atoms.", "The remaining notes are on the crystal's structure and ground state.", "Without spin–orbit coupling, the gap in r²SCAN of a halide of Tl or Pb is typically about 10% too narrow.", "With spin–orbit coupling a gap in r²SCAN is usually too narrow, so it needn't be nearer the real one than the gap without."], "values": {"has_imaginary_modes": false, "highest_frequency_cm-1": 770, "optical_frequencies_at_gamma_cm-1": [24, 32, 59, 59, 62, 69, 81, 82, 122, 195, 204, 222, 224, 230, 242, 267, 293, 324, 329, 335, 343, 353, 395, 409, 442, 522, 523, 528, 575, 586, 637, 650, 660], "highest_longitudinal_frequency_at_gamma_cm-1": 766, "frequencies_at_zone_boundary_cm-1": {"q = (1/2, 1/2, 1/2)": [12, 16, 34, 35, 74, 81, 82, 119, 119, 125, 148, 159, 205, 213, 217, 223, 256, 256, 257, 273, 294, 295, 341, 359, 364, 368, 417, 430, 560, 570, 576, 577, 595, 598, 650, 656], "q = (1, 0, 0)": [18, 22, 35, 46, 59, 66, 67, 71, 87, 94, 121, 122, 193, 194, 213, 216, 222, 231, 264, 287, 325, 331, 341, 349, 355, 408, 436, 442, 513, 522, 532, 575, 586, 638, 642, 770], "q = (0, 0, 1/2)": [34, 34, 53, 53, 55, 55, 82, 82, 138, 138, 148, 148, 186, 186, 210, 210, 254, 254, 280, 280, 320, 320, 371, 371, 417, 417, 435, 435, 454, 454, 533, 533, 656, 656, 666, 666], "q = (1/2, 1/2, 0)": [36, 39, 43, 45, 56, 66, 87, 91, 125, 135, 142, 143, 179, 181, 209, 224, 245, 251, 286, 287, 313, 314, 379, 381, 408, 408, 440, 447, 454, 455, 528, 528, 654, 658, 666, 667], "q = (1, 0, 1/2)": [36, 36, 53, 53, 56, 56, 80, 80, 142, 142, 145, 145, 185, 185, 206, 206, 258, 258, 280, 280, 320, 320, 370, 370, 417, 417, 436, 436, 454, 454, 533, 533, 656, 656, 664, 664]}, "dispersion_cm-1": {"(ζ, 0, 0)": {"ζ = 0": [0, 0, 0, 24, 32, 59, 59, 62, 69, 81, 121, 128, 195, 204, 222, 224, 230, 242, 267, 293, 324, 329, 335, 343, 353, 404, 409, 442, 522, 523, 533, 575, 586, 637, 660, 767], "ζ = 1/2*": [15, 20, 29, 38, 46, 59, 64, 65, 82, 83, 119, 128, 195, 199, 217, 219, 227, 236, 266, 290, 324, 330, 338, 346, 354, 406, 423, 442, 518, 522, 532, 575, 586, 637, 651, 768], "ζ = 1": [18, 22, 35, 46, 59, 66, 67, 71, 87, 94, 121, 122, 193, 194, 213, 216, 222, 231, 264, 287, 325, 331, 341, 349, 355, 408, 436, 442, 513, 522, 532, 575, 586, 638, 642, 770]}, "(0, ζ, 0)": {"ζ = 0": [0, 0, 0, 24, 32, 59, 59, 69, 81, 82, 94, 121, 195, 208, 222, 228, 230, 242, 269, 294, 324, 335, 343, 353, 395, 409, 413, 442, 522, 524, 528, 575, 633, 637, 650, 671], "ζ = 1/2*": [35, 41, 43, 45, 56, 67, 74, 101, 124, 136, 137, 149, 172, 186, 207, 231, 239, 253, 285, 287, 311, 316, 375, 384, 407, 409, 438, 445, 450, 465, 527, 528, 645, 662, 667, 670], "ζ = 1": [18, 22, 35, 46, 59, 66, 67, 71, 87, 94, 121, 122, 193, 194, 213, 216, 222, 231, 264, 287, 325, 331, 341, 349, 355, 408, 436, 442, 513, 522, 532, 575, 586, 638, 642, 770]}, "(0, 0, ζ)": {"ζ = 0": [0, 0, 0, 24, 59, 59, 62, 67, 69, 81, 92, 121, 201, 204, 222, 224, 230, 246, 267, 293, 329, 335, 343, 353, 389, 401, 409, 442, 522, 523, 528, 586, 608, 637, 660, 682], "ζ = 1/4*": [29, 29, 37, 47, 58, 62, 79, 86, 101, 108, 115, 163, 189, 194, 210, 222, 223, 240, 275, 292, 330, 337, 345, 366, 389, 407, 420, 453, 486, 495, 513, 571, 636, 652, 657, 676], "ζ = 1/2": [34, 34, 53, 53, 55, 55, 82, 82, 138, 138, 148, 148, 186, 186, 210, 210, 254, 254, 280, 280, 320, 320, 371, 371, 417, 417, 435, 435, 454, 454, 533, 533, 656, 656, 666, 666]}}, "density_of_states": {"bin_width_cm-1": 40, "percent_of_modes": [8, 10, 8, 6, 6, 9, 6, 5, 8, 5, 5, 3, 3, 4, 2, 2, 8, 1, 0, 0]}, "mean_frequency_cm-1": 292, "mean_frequency_by_element_cm-1": {"Tl": 47, "Al": 451, "F": 314}, "debye_temperature_of_the_mean_frequency_K": 561, "widest_gap_cm-1": 0, "zero_point_energy_meV_per_atom": 54.4, "vibrational_free_energy_meV_per_atom": {"50 K": 53, "100 K": 50, "200 K": 34, "298 K": 10, "600 K": -102, "1000 K": -307}, "vibrational_entropy_J_per_K_mol_atoms": {"50 K": 4.6, "100 K": 10.2, "200 K": 19.8, "298 K": 27.3, "600 K": 42.8, "1000 K": 55.1}, "isochoric_heat_capacity_J_per_K_mol_atoms": {"50 K": 5.8, "100 K": 10.6, "200 K": 17.1, "298 K": 20.4, "600 K": 23.6, "1000 K": 24.4}, "isochoric_specific_heat_at_298_K_J_per_g_K": 0.398, "mean_on_site_force_constant_N_per_m": {"Tl": 36, "Al": 375, "F": 143}, "rms_displacement_along_one_axis_at_298_K_Å": {"Tl": 0.168, "Al": 0.078, "F": 0.118}, "rms_displacement_along_one_axis_at_0_K_Å": {"Tl": 0.046, "Al": 0.044, "F": 0.064}, "rms_displacement_by_axis_at_298_K_Å": {"Tl": {"a": 0.177, "b": 0.148, "c": 0.178}, "Al": {"a": 0.087, "b": 0.072, "c": 0.074}, "F": {"a": 0.121, "b": 0.113, "c": 0.118}}}, "structure": {"cell": {"a": 13.588, "b": 5.071, "c": 5.097, "beta": 111.46}, "sites": [["Tl", "4e", 0, 0.2383, 0.25], ["Al", "4c", 0.25, 0.25, 0], ["F", "8f", 0.1126, 0.3133, 0.8568], ["F", "8f", 0.2291, 0.0375, 0.2662]], "relaxed_in": "r²SCAN", "starting_structure": "a calculated one from the Materials Project"}, "ground_state": {"method": "r²SCAN", "program": "dft", "energy_above_hull_meV_per_atom": 0, "magnetic_order": "none"}, "notes_on_the_results": {"notes": ["The zone's boundary is listed only where a wave doubles the cell. The softest mode there has 99% of its kinetic energy on Tl. Tl moves furthest.", "The spectrum has no gap wider than 6 cm⁻¹."]}, "run_times": {"this_property": ["r²SCAN single point, 91 runs: from 11 s (12 atoms, 72 k-points) to 38 s (24 atoms, 36 k-points) on 4 vCPUs (AMD EPYC), summing to 36 min.", "r²SCAN DFPT permittivity and Born charges with their ground state (12 atoms, 60 k-points, further k-points of its own for the field's response): 10 s on 16 vCPUs (AMD EPYC).", "phonopy, phonon spectrum and thermal properties from given force constants (12 atoms): 6 s on 4 vCPUs (AMD EPYC).", "phonopy, phonon density of states from given force constants (12 atoms): 4 s on 4 vCPUs (AMD EPYC).", "phonopy, phonon dispersion from given force constants (12 atoms): 2 s on 4 vCPUs (AMD EPYC).", "Together these used 2.5 vCPU-hours."]}}